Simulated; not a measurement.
{"formula": "Mg2IrGa3", "space_group": "R-3m", "property": "plasma frequency and Fermi velocity", "method": {"name": "r²SCAN", "program": "The DFT code and BoltzTraP2 26.3.1", "known_error": "In our tests on 28 metals, its plasma frequencies missed the measured ones by 13% in the median and were mostly too high, most of all in the magnets Fe and FeSn, at 1.7 and 2.6 times the measured."}, "notes": ["BoltzTraP2 interpolated the bands from 580 irreducible k-points. The sums over the Fermi surface are at 300 K, without spin–orbit coupling. The plasma frequency is Drude's, unscreened. All electrons are taken to have one mean free path λ, which isn't calculated. Correlations that make electrons heavier are left out."], "structure": {"cell": {"a": 5.214, "c": 12.536}, "sites": [["Mg", "6c", 0, 0, 0.3702], ["Ir", "3a", 0, 0, 0], ["Ga", "9d", 0.5, 0, 0.5]], "relaxed_in": "r²SCAN", "starting_structure": "a calculated one from the Alexandria database"}, "values": {"plasma_frequency_eV": 5.19, "rms_fermi_velocity_1e5_m_per_s": 6.87, "resistivity_times_mean_free_path_1e-16_ohm_m2": 13.8, "lowest_plasma_frequency_eV": 5.06, "highest_plasma_frequency_eV": 5.25, "resistivity_times_mean_free_path_along_best_axis_1e-16_ohm_m2": 13.5, "resistivity_times_mean_free_path_along_worst_axis_1e-16_ohm_m2": 14.3}, "ground_state": {"method": "r²SCAN", "program": "dft", "energy_above_hull_meV_per_atom": 72, "magnetic_order": "none"}, "notes_on_the_results": {"notes": ["The plasma frequency is 5.25 eV in the ab plane and 5.06 along c, with a root mean square of 5.19. On their own k-mesh, these sums have 0.36 states per eV and atom at the Fermi level.", "The resistivity times λ is 13.5 × 10⁻¹⁶ Ω m² in the ab plane and 14.3 along c, with a harmonic mean of 13.8.", "The remaining notes are on the crystal's structure and ground state.", "Another structure of this formula, one from Alexandria in space group P6_3/mmc, lies 59 meV per atom below the crystal."]}, "run_times": {"this_property": ["r²SCAN single point with band energies, 4 runs (6 atoms, 8×8×8 k-mesh): from 8 s (bands at 231 k-points) to 29 s (bands at 320 k-points) on 4 vCPUs, summing to 78 s.", "r²SCAN single point with band energies (6 atoms, 8×8×8 k-mesh, bands at 580 k-points): 13 s on 16 vCPUs (Intel Xeon).", "BoltzTraP2, band interpolation and Boltzmann transport, 3 runs (6 atoms, 3 bands): from 5 s (85 irreducible k-points) to 7 s (580 irreducible k-points) on 4 vCPUs (AMD EPYC), summing to 17 s.", "Together these used 9.8 vCPU-minutes."]}}